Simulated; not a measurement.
{"formula": "CuAuSn2", "space_group": "P-3m1", "property": "relaxed structure and formation energy", "method": {"name": "r²SCAN", "program": "dft", "known_error": "On alloys and other crystals with few anions or none in our tests, it missed measured formation enthalpies by 0.05 eV per atom and volumes by 1.5% on average. Its competing phases and elements may have used any of our builds. Put on one zero, their energies agreed within 0.13 meV per atom in nine of ten, but about one magnetic run in fifty ended in another state."}, "notes": ["A learned potential took the relaxation's first steps, and DFT finished it. No distortion of lower symmetry was looked for, except any that an order of spins or orbitals brings, so the crystal may be unstable against one.", "The values with spin–orbit coupling rest on a further run, with no atom moved. All the others leave it out.", "The hull is built from a list of measured and predicted phases of these elements, in the same method. Most of those were relaxed by a learned potential and then loosely by DFT, which in a few left the potential's cell as it was.", "In our tests the cohesive energies of 22 transition metals missed by 0.4 eV per atom on average, and a compound carries its elements' errors in proportion.", "The states at the Fermi level are averaged over about 0.1 eV.", "The formation energy is relative to fcc Cu, fcc Au and grey Sn.", "Our list of phases has no other structure of this formula, so none was compared.", "r²SCAN puts grey tin, the reference for Sn, about 0.1 eV per atom too far below white tin, the metal (against the real difference in Mehl et al., arXiv:2010.07168). So a metal's formation energy can be about 0.1 eV too high for each Sn atom, as our fit to measured intermetallics also finds, with a wide scatter. That changes its energy above the hull only where elemental Sn is a competing phase."], "structure": {"cell": {"a": 4.255, "c": 5.272}, "sites": [["Cu", "1a", 0, 0, 0], ["Au", "1b", 0, 0, 0.5], ["Sn", "2d", "1/3", "2/3", 0.2266]], "relaxed_in": "r²SCAN", "before_relaxation": {"source": "a calculated one from the Open Quantum Materials Database", "space_group": "P-3m1", "cell": {"a": 4.305, "c": 5.336}, "sites": [["Cu", "1a", 0, 0, 0], ["Au", "1b", 0, 0, 0.5], ["Sn", "2d", "1/3", "2/3", 0.23]]}}, "values": {"formation_energy_eV_per_atom": -0.079, "energy_above_hull_meV_per_atom": 0, "cohesive_energy_eV_per_atom": 3.54, "band_gap_eV": 0.0, "states_at_fermi_level_per_eV_per_atom": 0.32, "unenhanced_sommerfeld_coefficient_mJ_per_K2_per_mol_of_atoms": 0.75, "density_g_per_cm3": 10.0, "volume_Å3_per_atom": 20.66, "magnetic_order": "none", "formation_energy_with_spin_orbit_eV_per_atom": -0.086, "band_gap_with_spin_orbit_eV": 0.0, "states_at_fermi_level_with_spin_orbit_per_eV_per_atom": 0.32, "dimensions_of_bonding": 3, "is_polar": false, "nearest_neighbours_Å": {"Cu–Au": 2.64, "Cu–Sn": 2.73}, "neighbours": {"Cu": "2 Au at 2.64 Å and 6 Sn at 2.73 Å", "Au": "2 Cu at 2.64 Å and 6 Sn at 2.85 Å", "Sn": "3 Cu at 2.73 Å, 3 Au at 2.85 Å and 3 Sn at 3.43 Å"}, "lowest_mixture_of_other_formulas": [{"formula": "Au2Sn3", "space_group": "Pnma", "share_of_atoms": 0.625, "formation_energy_eV_per_atom": -0.115, "structure_is_from": "our own calculations"}, {"formula": "Cu", "share_of_atoms": 0.25}, {"formula": "Sn", "share_of_atoms": 0.125}], "energy_above_that_mixture_meV_per_atom": -7}, "notes_on_the_results": {"notes": ["The relaxed crystal is itself among the listed phases, one from OQMD.", "No lower state came from starting with parallel spins."]}, "run_times": {"relaxation_and_ground_state": ["The learned potential PET-MAD, first guess at the structure, which DFT may not use (4 atoms): 8 s on 4 vCPUs (AMD EPYC).", "r²SCAN single point, 4 runs (4 atoms): from 6 s (135 k-points, spin-polarised) to 8 s (448 k-points, spin-polarised, light settings) on 4 vCPUs (AMD EPYC), summing to 28 s.", "r²SCAN relaxation (4 atoms, 525 k-points, 5 steps): 10 s on 4 vCPUs (AMD EPYC).", "r²SCAN relaxation (4 atoms, 3,159 k-points, 5 steps): 13 s on 16 vCPUs (AMD EPYC).", "r²SCAN single point with band energies (4 atoms, 486 k-points, bands at 330 k-points): 13 s on 4 vCPUs (AMD EPYC).", "r²SCAN single point with density of states (4 atoms, 2,112 k-points): 14 s on 4 vCPUs (AMD EPYC).", "r²SCAN+SOC single point with density of states (4 atoms, 2,112 k-points): 21 s on 16 vCPUs (AMD EPYC).", "Together these used 14 vCPU-minutes."]}}